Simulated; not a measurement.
{"property": "binding energies and charge levels of a defect pair", "host": "zinc-blende CdTe", "formula": "CdTe", "space_group": "F-43m", "defect": "Na on a site of Cd next to P on a site of Te", "symbol": "Na_Cd–P_Te", "method": "The defects' values and the gaps are calculated by DFT, and not measured. The main ones are the hybrid HSE06's, with r²SCAN's beside them where those were obtained. The program is the DFT code (and for some runs version 0.2.0), a plane-wave PAW code, at 420 eV, with one mean-value k-point in each supercell. In every functional the cell is held at r²SCAN's lattice, and the host's sites and the distances between them are r²SCAN's. At each charge r²SCAN relaxed many starts in the small cell (sites, bonds made or broken, spins and random moves), and the best of those in the main cell. HSE06 then relaxed the best few at the charges that might be stable, with further starts where a carrier might settle on one atom. Charged cells have Kumagai and Oba's correction (Phys. Rev. B 89, 195205), by our own code, with the static permittivity. Band edges are the perfect crystal's in the same functional, a hybrid's from a coarse mesh plus r²SCAN's change to a fine one, and they aren't shifted to the measured gap. As a check of the size, r²SCAN's lowest structures were relaxed again in the large cell. There is no spin–orbit coupling, dispersion term or vibrational energy. Each run's spin is collinear and fixed. Open shells with no net spin were tried only on dangling bonds in a covalent crystal, or where some moments had turned over by themselves. Holes on separate anions were mostly tried only with parallel spins, so their net spin is undecided.", "known_error": "Against 60 measured levels of pairs, most of them in Si and none a deep one in an oxide, this method's HSE06 missed by 0.09 eV on average and by at most 0.42, so close levels or spins may be in the wrong order, and 14 of the 60 came out metastable or at or beyond a band's edge. Against 18 measured binding energies HSE06 missed by 0.21 eV on average and by at most 0.74, nearly always binding too strongly. Other functionals' values weren't checked against measurements. Levels in wide-gap oxides and nitrides are probably less sure, since they move with the share of exact exchange. The large cell moved about 95% of r²SCAN's levels and bindings by 0.09 eV or less, though it tends to move a layered host's further. Searching 61 defects again, with three times the random moves, found a lower state in HSE06 for 5 of them, by 0.2 to 0.5 eV, and at 7 of 183 stable charges.", "definitions": "The two parts are nearest neighbours of their kinds of site, and an interstitial lies beside its partner or on an atom beside it. A binding energy is the separate parts' energy less the pair's, so it's positive where they attract. At a fixed charge the parts share it in the cheapest way that their counted states allow, which may leave a hole (h⁺) or an electron (e⁻) to the crystal. At a given Fermi level each has its own stable charge, and electrons come and go at that level. A neutral defect is the lowest of its neutral state and its charged ones with their carriers given to the crystal, at the band's edge or self-trapped. Each charge has the lowest sites, shape and spin that were found for it, so a level may join states on unlike sites. Levels are thermodynamic. Stable charges, structures and unlabelled values are HSE06's. A level at or just beyond an edge is of a localised state, and may lie inside the real gap, above all where HSE06's is too narrow. Another functional's values are for the same charges, from its own valence band, and may lie outside its own gap. They're left out where no such state was obtained in it, or its lowest isn't counted. A state isn't counted if a carrier has over 30% of its weight spread on the far half of the atoms, so shallow, hydrogen-like levels are missing, and such a donor or acceptor shows as charged across the gap. Nor is one in which the host breaks down at an extreme charge, by joining its anions with more holes than the parts bring or by further atoms leaving their sites, though most that have a milder charge's shape do count, as do most pairs with v_O at +2. Such states weren't searched in full. A state's energy is its cell's less the perfect cell's, with its electrons exchanged at the valence band's top and no reservoir for its atoms. Its nearest atoms are in Å from its middle. An atom's moment is the spin in its share of the cell, which can be a neighbour's dangling bond's. A small v is a vacancy.", "notes_with_values_in_HSE06_unless_they_name_another_method": ["Some of these results are doubtful; see the notes after them."], "band_gap_eV": {"HSE06": 1.51, "r2SCAN": 1.17}, "binding_energies": {"at_fixed_charge": [{"reaction": "Na_Cd(-1) + P_Te(+1) + 2 h⁺ → Na_Cd–P_Te(+2)", "binding_eV": {"HSE06": 0.94}}, {"reaction": "Na_Cd(-1) + P_Te(+1) → Na_Cd–P_Te(0)", "binding_eV": {"HSE06": 0.72}}, {"reaction": "Na_Cd(-1) + P_Te(-1) + h⁺ → Na_Cd–P_Te(-1)", "binding_eV": {"HSE06": 0.41}}, {"reaction": "Na_Cd(-1) + P_Te(-1) → Na_Cd–P_Te(-2)", "binding_eV": {"HSE06": -0.67, "r2SCAN": -0.66, "r2SCAN_in_the_large_cell": -0.67}}], "by_fermi_level_in_HSE06": [{"fermi_level": "the valence band's top", "reaction": "Na_Cd(-1) + P_Te(+1) → Na_Cd–P_Te(+2) + 2 e⁻", "binding_eV": {"HSE06": 0.94}}, {"fermi_level": "mid-gap", "reaction": "Na_Cd(-1) + P_Te(-1) → Na_Cd–P_Te(-1) + e⁻", "binding_eV": {"HSE06": -0.35}}, {"fermi_level": "the conduction band's bottom", "reaction": "Na_Cd(-1) + P_Te(-1) → Na_Cd–P_Te(-2)", "binding_eV": {"HSE06": -0.67}}], "between_neutral_defects_in_HSE06": {"binding_eV": {"HSE06": 0.99}, "with_their_carriers_in_the_crystal": ["Na_Cd(-1)", "P_Te(-1)"]}, "further_apart_in_r2SCAN": {"charge": -2, "about": "Some pairings beyond nearest neighbours, on the nearest pair's kinds of site, each relaxed once at its spin, with no search. A negative energy means that it's bound more strongly.", "pairings": [{"sites_apart_Å": 5.44, "energy_above_the_nearest_pair_eV": {"r2SCAN": -0.41}}]}}, "stable_charges_in_HSE06": [2, 0, -1, -2], "charge_transition_levels": [{"transition": "(+2/0)", "above_valence_band_eV": {"HSE06": 0.11, "r2SCAN": -0.17, "r2SCAN_in_the_large_cell": -0.16}, "below_conduction_band_in_HSE06_eV": 1.4}, {"transition": "(0/-1)", "above_valence_band_eV": {"HSE06": 0.58, "r2SCAN": 0.21, "r2SCAN_in_the_large_cell": 0.21}, "below_conduction_band_in_HSE06_eV": 0.93}, {"transition": "(-1/-2)", "above_valence_band_eV": {"HSE06": 1.08, "r2SCAN": 0.82, "r2SCAN_in_the_large_cell": 0.82}, "below_conduction_band_in_HSE06_eV": 0.43}], "levels_of_metastable_charges_between": [{"transition": "(+2/+1)", "above_valence_band_eV": {"HSE06": 0.23}, "below_conduction_band_in_HSE06_eV": 1.29}], "parts_alone": {"Na_Cd": {"stable_charges_in_HSE06": [-1], "charge_transition_levels": []}, "P_Te": {"stable_charges_in_HSE06": [1, -1], "charge_transition_levels": [{"transition": "(+1/-1)", "above_valence_band_eV": {"HSE06": 0.13}, "below_conduction_band_in_HSE06_eV": 1.38}]}}, "states": [{"method": "HSE06", "charge": 4, "stable_for_fermi_levels_eV": null, "net_spin_μB": 0, "structure": "One Na lies between the sites, with 5 Te at 3.06 to 3.53 Å and 3 Cd at 3.28 to 3.51 Å. One P lies between the sites, with 3 Te at 2.51 to 2.52 Å and 1 Cd at 3.22 Å. A 4-fold site of Te is empty, 3.06 Å from the Na and 3.77 Å from the P. A 4-fold site of Cd is empty, 2.49 Å from the Na and 2.36 Å from the P. The two empty sites are 2.84 Å apart. Those two atoms are 4.18 Å apart. Of the host's other atoms, these have drawn apart: Cd–Te from 2.84 to 3.85 Å and Te–Cd from 2.84 to 4.06 Å.", "energy_eV": {"HSE06": 13001.944}, "of_which_Kumagai_Oba_correction_eV": 1.18}, {"method": "HSE06", "charge": 2, "stable_for_fermi_levels_eV": [0.0, 0.11], "net_spin_μB": 0, "structure": "One Te lies between the sites, with 1 P at 2.51 Å, 1 Te at 2.82 Å and 1 Na at 3.15 Å. One Na lies between the sites, with 6 Te at 2.99 to 3.65 Å, 3 Cd at 3.08 to 3.28 Å and 1 P at 3.18 Å. One P lies on a 4-fold site of Te, with 1 Te at 2.51 Å, 3 Cd at 2.56 to 2.67 Å and 1 Na at 3.18 Å. A 4-fold site of Te is empty, 2.61 Å from the Te, 5.32 Å from the Na and 4.70 Å from the P. A 4-fold site of Cd is empty, 1.11 Å from the Te, 2.49 Å from the Na and 2.91 Å from the P. The two empty sites are 2.84 Å apart.", "energy_eV": {"HSE06": 13001.703}, "of_which_Kumagai_Oba_correction_eV": 0.24, "nearest_atoms": ["Te -0.30 0.66 0.15", "Na 2.00 -1.37 0.86", "P -1.13 -1.31 1.45", "Cd -2.70 0.03 2.96", "Cd -2.44 -2.81 -0.25", "Cd 0.35 -3.04 2.85", "Te 1.98 1.80 1.36", "Te 2.27 -1.52 -2.12", "Cd 3.93 -3.28 -0.71", "Te 2.17 -4.63 1.20", "Cd 3.97 0.07 3.05", "Te 5.39 -1.51 1.16", "Cd -3.10 3.75 0.06", "Cd -3.11 -0.21 -4.09", "Cd 0.93 3.83 -4.14", "Te 2.12 -1.47 4.51"], "next_state_found": {"method": "HSE06", "higher_by_eV": {"HSE06": 0.06}, "net_spin_μB": 0, "structure": "One Te lies between the sites, with 1 P at 2.49 Å, 1 Te at 2.81 Å, 1 Na at 3.19 Å and 1 Cd at 3.60 Å. One P lies on a 4-fold site of Te, with 1 Te at 2.49 Å and 3 Cd at 2.56 to 2.61 Å. One Na lies between the sites, with 6 Te at 3.00 to 3.71 Å and 3 Cd at 3.28 to 3.47 Å. A 4-fold site of Te is empty, 2.68 Å from the Te, 4.67 Å from the P and 2.84 Å from the Na. A 4-fold site of Cd is empty, 1.31 Å from the Te, 2.88 Å from the P and 2.36 Å from the Na. The two empty sites are 2.84 Å apart."}}, {"method": "HSE06", "charge": 1, "stable_for_fermi_levels_eV": null, "net_spin_μB": 1, "structure": "One Te lies between the sites, with 1 P at 2.43 Å, 2 Cd at 2.95 Å and 1 Na at 3.57 Å. One P lies between the sites, with 1 Te at 2.43 Å, 2 Cd at 2.61 Å and 1 Na at 2.91 Å. One Na lies between the sites, with 1 P at 2.91 Å, 3 Te at 2.99 to 3.57 Å and 3 Cd at 3.79 to 3.81 Å. A 4-fold site of Te is empty, 3.41 Å from the Te, 1.25 Å from the P and 2.31 Å from the Na. A 4-fold site of Cd is empty, 2.25 Å from the Te, 2.73 Å from the P and 1.57 Å from the Na. A 4-fold site of Te is empty, 1.29 Å from the Te, 3.72 Å from the P and 4.37 Å from the Na. Its largest moments, in μB, are 0.56 on P and 0.18 on Te.", "energy_eV": {"HSE06": 13001.93}, "of_which_Kumagai_Oba_correction_eV": 0.028}, {"method": "HSE06", "charge": 0, "stable_for_fermi_levels_eV": [0.11, 0.58], "net_spin_μB": 0, "structure": "One Te lies between the sites, with 1 P at 2.56 Å and 3 Cd at 2.91 to 2.99 Å. One Na lies 0.63 Å from a 4-fold site of Cd, with 3 Te at 3.03 to 3.04 Å, 1 P at 3.26 Å and 1 Cd at 3.72 Å. One P lies between the sites, with 1 Te at 2.56 Å, 3 Cd at 2.58 to 2.61 Å and 1 Na at 3.26 Å. A 4-fold site of Te is empty, 1.13 Å from the Te, 6.55 Å from the Na and 3.65 Å from the P. A 4-fold site of Te is empty, 3.59 Å from the Te, 2.21 Å from the Na and 1.08 Å from the P. The two empty sites are 4.64 Å apart.", "energy_eV": {"HSE06": 13001.919}, "of_which_Kumagai_Oba_correction_eV": 0, "nearest_atoms": ["Te -1.48 -1.47 0.49", "Na 2.32 2.31 -1.20", "P 0.34 0.34 0.48", "Cd -0.27 -0.26 -1.96", "Cd -0.64 2.41 1.72", "Cd 2.42 -0.64 1.72", "Cd -3.78 -0.40 1.91", "Cd -0.40 -3.78 1.91", "Te 4.28 1.05 -3.14", "Te 1.05 4.27 -3.14", "Te 4.26 4.26 0.08", "Cd -4.22 -4.22 -1.93"], "next_state_found": {"method": "HSE06", "higher_by_eV": {"HSE06": 0.44}, "net_spin_μB": 0, "structure": "One Te lies between the sites, with 1 P at 2.54 Å and 2 Cd at 2.86 Å. One P lies 0.93 Å from a 4-fold site of Te, with 2 Cd at 2.53 Å, 1 Te at 2.54 Å and 1 Na at 2.74 Å. One Na lies between the sites, with 1 P at 2.74 Å, 5 Te at 3.00 to 3.84 Å and 3 Cd at 3.58 to 3.60 Å. A 4-fold site of Cd is empty, 2.06 Å from the Te, 2.42 Å from the P and 1.82 Å from the Na. A 4-fold site of Te is empty, 1.23 Å from the Te, 3.77 Å from the P and 4.65 Å from the Na. The two empty sites are 2.84 Å apart."}}, {"method": "HSE06", "charge": -1, "stable_for_fermi_levels_eV": [0.58, 1.08], "net_spin_μB": 1, "structure": "One P lies 0.52 Å from a 4-fold site of Te, with 3 Cd at 2.54 Å and 1 Na at 2.92 Å. One Na lies 0.44 Å from a 4-fold site of Cd, with 1 P at 2.92 Å and 3 Te at 3.01 Å. Those two atoms are 2.92 Å apart. Its largest moments, in μB, are 0.77 on P.", "energy_eV": {"HSE06": 13002.501}, "of_which_Kumagai_Oba_correction_eV": 0.151, "nearest_atoms": ["P -0.84 -0.84 0.84", "Na 0.84 0.84 -0.84", "Cd -2.09 0.99 2.09", "Cd -2.09 -2.09 -0.99", "Cd 0.98 -2.09 2.09", "Te 2.73 -0.56 -2.73", "Te 2.73 2.73 0.56", "Te -0.56 2.73 -2.73"]}, {"method": "HSE06", "charge": -2, "stable_for_fermi_levels_eV": [1.08, 1.51], "net_spin_μB": 0, "structure": "One P lies on a 4-fold site of Te, with 3 Cd at 2.47 Å and 1 Na at 2.68 Å. One Na lies on a 4-fold site of Cd, with 1 P at 2.68 Å and 3 Te at 2.99 Å. Those two atoms are 2.68 Å apart.", "energy_eV": {"HSE06": 13003.58}, "of_which_Kumagai_Oba_correction_eV": 0.499, "nearest_atoms": ["P -0.78 -0.77 0.77", "Na 0.78 0.77 -0.77", "Cd -2.23 -2.23 -0.59", "Cd -2.23 0.59 2.23", "Cd 0.59 -2.23 2.23", "Te 2.57 -0.81 -2.57", "Te -0.81 2.57 -2.56", "Te 2.56 2.57 0.81"], "next_state_found": {"method": "HSE06", "higher_by_eV": {"HSE06": 0.43}, "net_spin_μB": 0, "structure": "One Na lies between the sites, with 3 Te at 2.82 to 3.14 Å, 1 P at 2.94 Å and 5 Cd at 3.22 to 3.57 Å. One P lies on a 4-fold site of Te, with 4 Cd at 2.53 to 2.59 Å and 1 Na at 2.94 Å. A 4-fold site of Cd is empty, 2.78 Å from the Na and 5.27 Å from the P. Those two atoms are 2.94 Å apart."}}], "search": {"charges_tried": [-4, -3, -2, -1, 0, 1, 2, 3, 4, 5, 6], "r2SCAN_relaxations_in_the_small_cell": 521, "r2SCAN_relaxations_in_the_main_cell": 54, "HSE06_relaxations": 28}, "host_crystal": {"lattice": "relaxed in r²SCAN", "primitive_cell_Å": ["3.2787 -3.2787 0.0000", "-3.2787 0.0000 -3.2787", "3.2787 3.2787 0.0000"], "atoms_Å": ["Cd 0.0000 0.0000 0.0000", "Te 1.6394 -1.6394 -1.6393"], "static_permittivity_in_r2SCAN_xx_yy_zz": [10.7, 10.7, 10.7], "supercells": {"small": {"atoms": 64, "nearest_image_Å": 13.1}, "main": {"atoms": 216, "nearest_image_Å": 19.7, "matrix": [[-3, -6, -3], [-3, 0, 3], [-3, 0, -3]], "k_point": [0.23, -0.23, -0.25]}, "large": {"atoms": 304, "nearest_image_Å": 24.1}}}, "notes_on_the_results": {"notes_with_values_in_HSE06_unless_they_name_another_method": ["Na_Cd–P_Te(+2) has more of the host's atoms off their sites than at -2, so its further carriers may be held by the rearranged host as much as by the defect.", "Na_Cd–P_Te(0) has more of the host's atoms off their sites than at -2, so its further carriers may be held by the rearranged host as much as by the defect.", "For Na_Cd–P_Te(0), 5 of 9 relaxations in HSE06 gave no result, so a lower state may be missing.", "For Na_Cd–P_Te(+1), 2 of 7 relaxations in HSE06 gave no result, so a lower state may be missing.", "No state of Na_Cd–P_Te(+3) was found, as each relaxation that ended had changed it into other defects or distorted the whole cell.", "For Na_Cd(0), 2 of 3 relaxations in HSE06 gave no result, so a lower state may be missing.", "P_Te(+1) has more of the host's atoms off their sites than at -1, so its further carriers may be held by the rearranged host as much as by the defect.", "For P_Te(0), 4 of 4 relaxations in HSE06 gave no result, so a lower state may be missing."]}, "run_times": ["search of many r²SCAN relaxations, four at a time, in the small cell, 15 runs (64 atoms): 1,824 to 7,383 s each on 16 vCPUs (AMD EPYC, Intel Xeon).", "r²SCAN relaxation, in the main cell, 56 runs: 7 to 54 s each on one H100.", "HSE06 band edges, in the primitive cell (2 atoms): 16 s on 32 vCPUs (AMD EPYC).", "r²SCAN band edges, in the primitive cell, 2 runs (2 atoms): 8 to 29 s each on 32 vCPUs (AMD EPYC).", "HSE06 relaxation, in the main cell, 22 runs: 29 to 318 s each on one H100.", "HSE06 relaxation, in the main cell, which ended unfinished, 7 runs: 257 to 360 s each on 16 vCPUs (AMD EPYC).", "HSE06 run in the DFT code that was repeated with more memory, which ended unfinished, 7 runs: 1,489 to 4,257 s each on 60 vCPUs (Intel Xeon).", "r²SCAN relaxation, in the large cell, 6 runs: 12 to 32 s each on one H100."]}